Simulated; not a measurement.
{"formula": "BaSr4Ir", "space_group": "C2/c", "property": "Mössbauer parameters", "of": {"nucleus": "193Ir"}, "method": {"name": "r²SCAN", "program": "dft", "known_error": "These runs use the DFT code's usual PAW data, as the ground state did."}, "notes": ["The hyperfine field rests on the calculated magnetic order, leaves out its orbital and dipolar parts, which can be as large, and isn't given as a value. It has hardly been tested at this nucleus, and may be several times off.", "Spin–orbit coupling is left out, which can move the gradients at and beside Ir. In our tests it moved some heavy elements' by next to nothing, and Bi's in Bi₂Se₃ by over half.", "The gradients are those of the magnetic state, whose order, uneven filling of the orbitals or slight distortion can give a site a gradient or an asymmetry that the structure's symmetry forbids.", "The remaining notes are on the crystal's structure and ground state.", "r²SCAN can give a metal moments that are too large, or that the real one lacks, and can choose the wrong order."], "caution": "The crystal's structure or ground state is in some doubt; see the notes after the results.", "values": {"sites": {"Ir": {"isomer_shift_mm_per_s": 2.88, "quadrupole_splitting_mm_per_s": 0.78, "Vzz_1e21_V_per_m2": 4.79, "asymmetry": 0.56, "Vzz_axis": "at 15° to its shortest bond (to Sr)", "contact_hyperfine_field_T": null}}}, "structure": {"cell": {"a": 20.944, "b": 7.738, "c": 7.929, "beta": 110.96}, "sites": [["Ba", "4e", 0, 0.1455, 0.25], ["Sr", "8f", 0.111, 0.3683, 0.9012], ["Sr", "8f", 0.2113, 0.0685, 0.6513], ["Ir", "4c", 0.25, 0.25, 0]], "relaxed_in": "r²SCAN", "starting_structure": "a calculated one from the Alexandria database"}, "ground_state": {"method": "r²SCAN", "program": "dft", "energy_above_hull_meV_per_atom": 54, "magnetic_order": "ferromagnetic", "kind_of_order_is_decided_in_this_method": false}, "notes_on_the_results": {"notes": ["The parameters are for atoms at rest. Velocities are for the γ ray of 73 keV. The splitting has the sign of eQVzz, for the ground level's tabulated quadrupole moment Q of +751 mb (Stone, IAEA, INDC(NDS)-0833, 2021).", "At Ir the calculation gives a contact hyperfine field of +17.7 T, counted as positive along the crystal's net spin moment.", "The isomer shift is against Ir metal, from the density at the nucleus by a straight line that is fitted to the measured shifts of 7 sites. So few sites make the known error itself unsure, and five of them are complex ions, which we calculated in salts of our own choice.", "The remaining notes are on the crystal's structure and ground state.", "The crystal's relaxation moved far from the starting structure."]}, "run_times": {"this_property": ["r²SCAN single point with electric field gradients (12 atoms, 320 k-points, spin-polarised): 2.9 min on 16 vCPUs (Intel Xeon).", "r²SCAN single point with electric field gradients on a coarser k-mesh as a check (12 atoms, 147 k-points, spin-polarised): 2.6 min on 16 vCPUs (Intel Xeon).", "Together these used 89 vCPU-minutes."]}}